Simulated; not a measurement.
{"formula": "Ce2SbO2", "space_group": "I4/mmm", "property": "orbital make-up of the electronic states", "method": {"name": "r²SCAN, with Löwdin's projections of the states", "program": "our DFT code", "known_error": "In our tests on 61 crystals, our DFT code and VASP agreed within 0.05 eV on a centre and 1 point on a share nine times in ten, but another choice of orbitals often changes a share by 10 to 60% of itself, and typically moves a centre by 0.1 eV, or by 0.3 for an early metal's d and 0.7 for a metal's p."}, "notes": ["Our DFT code projects the states on free atoms' orbitals, made orthogonal by Löwdin's method, and our own script averages over energy, so counts and shares are approximate.", "A shell's centre is the mean energy of the middle 80% of its filled states, over all its element's atoms, and its marks are the means around their 10% and 90% points. Its count includes its share of the bonds, so a formally empty shell has one too.", "What a shell has below the lowest energy that is counted, as in the 2s bands of N, O and F, is left out, so its count can be short.", "Energies are from the Fermi level, and states are counted down to −12 eV, or −17 for Sb 5s. A shell may have gaps between its marks, so its centre is a mean and needn't be a level. Weight in a distant band can pull a mark far out, and the centre too.", "Densities of states are of both spins, and are converged to about 5%, except beside narrow peaks and in dips. Those at the Fermi level are averaged over about 0.1 eV, so beside a steep edge they take in its tail.", "The rest of the states lies in shells that aren't named, such as most elements' outer s, or in no orbital, as between the atoms. Most metals' empty p shells aren't projected on, so their neighbours' counts and shares take in part of that weight.", "The d shell of Ce is wide enough to take in part of the neighbours' states, so its weight in the filled states and at the Fermi level can be too high.", "These states are calculated without spin–orbit coupling, which would split Ce 4f and Sb 5p.", "The remaining notes are on the crystal's structure and ground state.", "r²SCAN leaves the 4f electron of trivalent Ce at the Fermi level, which can make an insulator a metal. A partly filled 4f shell has several states in r²SCAN, and a calculation can end in one that is up to 0.1 eV per atom above the lowest.", "Without a U, r²SCAN can turn an insulating oxide or halide with moments into a metal.", "r²SCAN can give a metal moments that are too large, or that the real one lacks, and can choose the wrong order."], "caution": "The crystal's structure or ground state is in some doubt; see the notes after the results.", "structure": {"cell": {"a": 3.99, "c": 13.073}, "sites": [["Ce", "4e", 0, 0, 0.3431], ["Sb", "2a", 0, 0, 0], ["O", "4d", 0, 0.5, 0.25]], "relaxed_in": "r²SCAN", "starting_structure": "a calculated one from the Materials Project"}, "values": {"filled_shells": {"Ce 5d": {"electrons_per_atom": 1.5, "centre_eV": -4.17, "lower_mark_eV": -6.6, "upper_mark_eV": -1.1}, "Ce 4f": {"electrons_per_atom": 1.1, "centre_eV": -0.81, "lower_mark_eV": -4.4, "upper_mark_eV": 0.0}, "Sb 5s": {"electrons_per_atom": 1.6, "centre_eV": -8.67, "lower_mark_eV": -9.1, "upper_mark_eV": -7.3}, "Sb 5p": {"electrons_per_atom": 3.8, "centre_eV": -1.68, "lower_mark_eV": -2.9, "upper_mark_eV": -0.5}, "O 2p": {"electrons_per_atom": 4.6, "centre_eV": -4.7, "lower_mark_eV": -5.4, "upper_mark_eV": -3.7}}, "states_at_the_fermi_level_per_eV_per_atom": 1.35, "mean_states_per_eV_per_atom_in_ranges_from_the_fermi_level": {"−1.5 to 0 eV": 0.58, "−0.3 to 0 eV": 1.16, "0 to 0.3 eV": 0.6, "0 to 1.5 eV": 2.45}, "shares_at_the_fermi_level_percent": {"Ce 4f": 83, "Sb 5p": 10, "Ce 5d": 5, "O 2p": 1, "the rest": 1}, "states_at_the_fermi_level_per_eV_per_atom_of_its_element": {"Ce 5d": 0.15, "Ce 4f": 2.8, "Sb 5s": 0.009, "Sb 5p": 0.71, "O 2p": 0.042}}, "ground_state": {"method": "r²SCAN", "program": "our DFT code", "energy_above_hull_meV_per_atom": 0, "magnetic_order": "ferromagnetic", "kind_of_order_is_decided_in_this_method": false}, "notes_on_the_results": {"notes": ["Within 1.5 eV of the Fermi level the density of states, per eV and atom and averaged over about 0.1 eV, is highest (7.02) at the upper end of that range. Within 1.5 eV of the Fermi level it is lowest (0.19) at +0.40 eV.", "The remaining notes are on the crystal's structure and ground state.", "The magnetic order is undecided, since an order that lay near or below parallel spins in rougher runs has no final run on this structure.", "A distortion to a lower symmetry strains the crystal by up to 1.5% and shifts atoms by up to 0.03 Å, which is averaged out in the structure that is given."]}, "run_times": {"this_property": ["Our DFT code, r²SCAN single point with density of states, 2 runs (10 atoms, 2,601-point k-mesh for the density of states, spin-polarised): 2.3 min (405 k-points) and 4.3 min (1,372 k-points) on 16 vCPUs (AMD EPYC)."]}}